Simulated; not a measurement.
{"formula": "La6InGa5", "space_group": "Immm", "property": "optical response and colour of a metal", "method": {"name": "r²SCAN", "program": "dft", "known_error": "In our tests on 21 metals, its reflectance near 633 nm missed the measured one by 4 percentage points in the median, but by 19 to 28 in copper, TiN and AuAl₂, and in an earlier test by 38 in VN."}, "notes": ["The spectrum is that of independent particles, without local fields or spin–orbit coupling. The free electrons' damping isn't calculated, but taken as 0.1 eV. The transitions between bands are smeared by 0.1 eV, and their lifetimes, which would smooth peaks and dips, are left out.", "A reflectance is a flat surface's at normal incidence, and the colour is that of its mirror reflection in daylight. They and ε are means over polarisations. The film is free-standing and has that mean ε, and the sunlight is AM1.5G. The sphere is far smaller than the wavelength, and a value for a range is a mean over photon energy. The dip is the lowest clear local minimum from 390 to 750 nm, and its place is only rough.", "r²SCAN misplaces the f levels of La, so the transitions from or to them are unreliable.", "The lowest plasmon is taken as the first energy at which ε₁ rises through zero with an ε₂ under 2, or under 5 if that zero is sharp. The strongest peak of energy loss can lie far higher. Over 8 eV ε₁ often grazes zero, so the plasmon can be many eV wide, and another zero could have counted. Its energy hasn't been tested against measurement."], "values": {"unscreened_plasma_energy_of_free_electrons_eV": 3.22, "least_unscreened_plasma_energy_over_polarisations_eV": 3.13, "polarisation_of_plasmon_and_onset": "none, as they are those of the mean ε", "lowest_plasmon_eV": 12.32, "interband_onset_eV": null, "reflectance_percent": {"450 nm": 62, "550 nm": 64, "633 nm": 58, "650 nm": 59}, "permittivity_at_633_nm": {"ε1": -2.4, "ε2": 24}, "dip_in_reflectance": {"wavelength_nm": 630, "reflectance_percent": 58}, "interband_ε2": {"0.5 eV": 11, "0.75 eV": 29, "1 eV": 50, "1.25 eV": 51, "1.5 eV": 40, "2 eV": 25, "3 eV": 10, "5 eV": 6.9}, "plasmonic_quality_−ε1/ε2_at_633_nm": 0.1, "colour_CIELAB": {"L*": 84, "a*": -4, "b*": 1, "C*": 5}, "sunlight_absorbed_by_an_opaque_piece_percent": 37, "daylight_through_a_10_nm_film_percent": 18, "width_of_hyperbolic_range_eV": 0.0, "absorption_of_a_small_sphere_in_water_um2_per_um3": {"400 to 700 nm": 16, "700 to 1350 nm": 3.4}, "mean_interband_ε2_from_800_to_2500_nm": 39}, "structure": {"cell": {"a": 5.387, "b": 7.594, "c": 16.162}, "sites": [["La", "4g", 0, 0.2603, 0], ["La", "8l", 0, 0.2451, 0.3293], ["In", "2b", 0, 0.5, 0.5], ["Ga", "2c", 0.5, 0.5, 0], ["Ga", "4i", 0, 0, 0.1606], ["Ga", "4j", 0.5, 0, 0.3322]], "relaxed_in": "r²SCAN", "starting_structure": "a calculated one from the Alexandria database"}, "ground_state": {"method": "r²SCAN", "program": "dft", "energy_above_hull_meV_per_atom": 68, "magnetic_order": "none"}, "notes_on_the_results": {"notes": ["The free electrons' plasma energy is 3.22 eV (3.2 along a, 3.3 along b and 3.1 along c). The mean ε₁ first rises through zero at 0.49 eV, but with an ε₂ of 19 that is too damped to count as a plasmon. The lowest zero that is sharp, or has little loss, is the plasmon at 12.32 eV.", "Up to 8 eV, the mean ε₂ of the transitions between bands has local peaks of 54 at 1.2 eV and 6.9 at 5.0 eV. It is already over 1 at 0.3 eV, the lowest energy that is looked at, so no onset is given. A clear window, in which it stays under 1 just above the plasmon, is looked for only where the plasmon lies under 5 eV.", "Between 0.5 and 5 eV, a small sphere of it in water absorbs with its most prominent peak at 4.32 eV, where its cross-section for each volume is 96 μm² per μm³ and ε is −2.9 + 4.7i. The sphere's plasmon needs ε₁ near −3.5 and a small ε₂."]}, "run_times": {"this_property": ["r²SCAN single point with independent-particle optics (12 atoms, 200 k-points, 100-point k-mesh for the optics, 236 bands, k·p interpolation between the k-points): 3.5 min on 4 vCPUs (AMD EPYC)."]}}